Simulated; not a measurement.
{"material": "amorphous SiO₂/largely crystalline HfO₂ with an oxide layer of 75% La and 25% Mg", "family": "dipole layers between amorphous silica and largely crystalline hafnia", "design": {"dopant": "La", "codopant": "Mg", "share": 25}, "added_cations_1e14_per_cm2": {"La": 5.44, "Mg": 1.81}, "method": "Learned potentials made this structure. NEP89 quenched the two films, and PET-MAD relaxed them, and then, with every mass set to 25 u, melted the middle of the stack at 5000 K, held it at 3200 K for 4.5 ps, cooled it to 1400 K in 9 ps and then to 100 K, and relaxed it. r²SCAN at 500 eV (PAW, Γ point, dipole correction) then relaxed it for up to 12 steps, towards 0.12 eV/Å. Atoms tagged 0 stayed where the potentials put them, and those tagged 2 moved as one body. The undoped stacks' and crystalline oxides' values were calculated beforehand in the DFT code, with the same PAW files. A threshold shift is the vacuum step of a blank, which is the same stack with a layer of HfO₂, less this stack's.", "check_against_measurements": "This method missed its check: for six elements, differences between mean shifts were 0.32 V off, where 0.25 was allowed and predicting no change gives 0.44. That supports a large change's direction, and not its size. The other quantities are unchecked.", "limits": "There is no silicon channel, gate metal or fixed charge, and the layer was put at the interface by hand. The potentials have no explicit long-range electrostatics. PET-MAD's energies favour large dipoles more than r²SCAN's do, so it probably exaggerates differences between layers. The slab's free faces can set its gap. The melt's height is fixed by an assumed volume for each oxide, which the added thickness mostly repeats.", "note": "This is one small glass. Its step scatters from glass to glass by 0.6 to 1.2 V, depending on the layer, so only the mean of many is a prediction. A state's shares are as the DFT code divides it among the atoms, and another division would give other shares.", "zero_of_the_shifts": "The blank only adds HfO₂ to HfO₂, which should shift nothing, yet its vacuum step lies 0.26 ± 0.05 V from that of the stack with no layer, for an unknown cause. So the zero of these shifts is unsure by about that much, and those from the blank were mostly more negative than the measured ones.", "threshold_shift_of_all_cells_V": {"mean": -0.544, "standard_error": 0.069, "cells": 126, "mean_from_the_stack_with_no_layer": -0.279}, "r2SCAN": {"vacuum_step_hafnia_less_silica_eV": -1.439, "slab_gap_eV": 4.207, "highest_filled_state_shares": {"O": 0.93, "Si": 0.01, "Hf": 0.03, "Mg": 0.0, "La": 0.04}, "lowest_empty_state_shares": {"O": 0.4, "Si": 0.0, "Hf": 0.59, "Mg": 0.0, "La": 0.01}, "threshold_shift_V": -0.506, "largest_force_left_eV_per_angstrom": 0.097, "dopants": {"La": {"effective_coordination_number": 4.97, "oxygen_bond_angstrom": 2.393, "share_of_its_oxygens_on_Si": 0.39, "share_of_its_oxygens_on_Hf": 0.52}, "Mg": {"effective_coordination_number": 4.08, "oxygen_bond_angstrom": 2.011, "share_of_its_oxygens_on_Si": 0.78, "share_of_its_oxygens_on_Hf": 0.11}}, "Si_O_Si_bridges": 44, "oxygens_on_one_Si": 8, "O_O_bonds": 0}, "structure_from_the_learned_potentials": {"cell_angstrom": [10.5, 10.5, 29.0], "elements": "O O O O O Si Si O Si Si Si Si O O O O O O Si O O O Si O Si Si O Si Si O O O O O O Si O O O O Si O O O O Si Si Si O O O Si Si Si O O O O O O O Si O O O Si O O Si Si O O Hf Hf O Hf Hf O Hf O O O O O Hf O O O O Hf O O Hf Hf Hf Hf Hf O Hf O O Hf Hf O O O O O O O O Hf O O Hf O Hf O O O O O Hf O O Hf O O O O O Hf O O O O Hf O Hf O O O Hf O Mg La La O La O O O O O La La O O O Mg O O La", "tags": "1110001010101101001111000100110001011100111010110101001111011100011100002121211222111211111221211111222121112222222222212111111221222111211212221111111111111111111", "positions_angstrom": [[7.338, 0.683, 9.658], [1.041, 7.962, 9.399], [9.494, 9.042, 13.057], [3.056, 2.138, 5.205], [9.836, 2.84, 7.498], [6.588, 8.017, 8.455], [8.259, 7.981, 13.507], [6.633, 6.939, 7.25], [2.636, 8.192, 9.162], [5.746, 5.693, 6.762], [6.146, 3.797, 11.174], [9.728, 3.36, 5.944], [9.344, 9.624, 10.333], [4.332, 0.656, 13.603], [7.892, 8.933, 8.3], [2.614, 0.839, 11.305], [4.562, 0.267, 6.372], [6.863, 2.815, 7.438], [7.727, 6.473, 10.708], [0.685, 4.908, 13.6], [6.917, 2.459, 11.733], [6.595, 7.353, 9.925], [1.737, 2.535, 6.039], [1.404, 1.349, 7.115], [3.181, 6.99, 6.618], [0.203, 6.587, 9.75], [0.522, 5.616, 8.447], [4.098, 9.515, 7.239], [9.302, 10.123, 11.859], [3.418, 9.175, 12.587], [2.936, 9.624, 8.391], [5.341, 8.984, 8.128], [10.031, 4.957, 6.069], [0.075, 0.622, 12.075], [1.696, 6.51, 6.217], [1.143, 1.542, 11.191], [3.468, 7.898, 10.495], [2.81, 6.468, 12.685], [3.284, 7.019, 8.253], [5.412, 4.876, 8.124], [3.861, 0.226, 12.134], [0.602, 1.655, 9.653], [7.265, 4.923, 10.748], [1.871, 3.975, 6.807], [5.157, 4.35, 12.267], [6.883, 3.196, 5.843], [1.188, 6.327, 12.879], [1.342, 3.364, 13.623], [3.531, 8.483, 6.116], [1.26, 2.922, 12.02], [0.426, 2.668, 5.083], [3.783, 7.638, 12.036], [5.512, 3.273, 8.238], [0.095, 1.511, 8.07], [9.092, 6.63, 9.819], [8.025, 7.066, 12.184], [0.622, 6.292, 11.334], [0.848, 7.306, 14.126], [6.562, 4.777, 5.714], [5.252, 0.288, 11.251], [7.829, 0.21, 12.14], [8.486, 10.188, 9.06], [9.449, 0.382, 7.973], [4.343, 6.039, 6.038], [8.344, 2.953, 5.235], [6.752, 0.957, 11.167], [5.483, 3.059, 9.83], [5.194, 7.34, 12.653], [0.892, 5.282, 6.909], [4.426, 1.811, 5.996], [4.299, 2.592, 7.419], [5.72, 2.302, 5.148], [7.42, 1.768, 23.487], [0.428, 2.71, 19.814], [2.167, 0.625, 23.906], [0.401, 7.975, 19.68], [3.919, 1.775, 23.486], [7.408, 1.388, 18.199], [9.181, 0.196, 18.441], [2.164, 5.878, 23.914], [0.416, 3.028, 21.908], [9.167, 8.318, 23.856], [5.711, 4.169, 20.252], [4.532, 8.079, 15.256], [3.907, 2.819, 19.787], [5.672, 0.624, 23.91], [3.879, 1.397, 18.133], [3.933, 4.259, 18.292], [5.663, 0.114, 16.435], [7.388, 2.718, 19.84], [9.167, 9.379, 20.16], [0.414, 5.554, 22.1], [3.914, 7.028, 23.484], [2.119, 0.196, 18.453], [9.167, 9.686, 22.378], [5.779, 5.285, 18.327], [7.486, 7.968, 19.774], [3.828, 9.23, 18.158], [9.21, 5.324, 18.418], [9.211, 6.86, 20.013], [9.164, 5.876, 23.917], [0.416, 1.771, 23.487], [5.668, 9.689, 22.381], [5.665, 9.4, 20.21], [5.666, 5.88, 23.914], [7.554, 6.59, 18.187], [9.075, 0.521, 16.355], [2.165, 4.162, 20.246], [7.419, 0.303, 22.089], [5.666, 3.067, 23.861], [9.168, 3.063, 23.87], [2.166, 9.692, 22.378], [2.164, 8.319, 23.85], [0.416, 8.28, 21.897], [7.417, 7.025, 23.486], [0.416, 0.306, 22.092], [9.166, 4.435, 22.395], [7.426, 3.026, 21.908], [5.663, 8.321, 23.856], [7.412, 9.287, 18.236], [3.918, 8.28, 21.898], [2.354, 6.916, 19.49], [2.031, 5.264, 18.313], [2.134, 9.416, 20.206], [9.153, 1.596, 19.989], [5.669, 0.193, 18.411], [5.61, 5.905, 16.481], [7.422, 8.275, 21.9], [3.916, 5.553, 22.101], [0.416, 9.298, 18.166], [3.92, 0.306, 22.094], [5.667, 4.441, 22.392], [2.169, 3.066, 23.862], [9.143, 4.769, 16.416], [9.141, 4.142, 20.187], [5.621, 1.646, 19.957], [0.415, 7.027, 23.484], [0.452, 4.009, 18.282], [3.919, 8.17, 19.842], [9.166, 0.62, 23.908], [5.468, 6.913, 19.514], [7.419, 5.552, 22.1], [2.164, 4.439, 22.39], [3.919, 3.028, 21.905], [5.192, 9.122, 13.774], [4.648, 5.164, 14.317], [2.574, 8.047, 16.09], [2.833, 3.451, 14.227], [4.1, 1.699, 15.657], [0.357, 2.414, 14.485], [0.42, 1.325, 18.235], [2.117, 0.03, 16.288], [8.638, 7.116, 14.806], [2.2, 1.629, 19.985], [6.709, 8.007, 16.253], [7.873, 2.807, 16.136], [2.495, 5.832, 16.48], [0.308, 6.574, 18.072], [7.367, 3.973, 18.209], [10.131, 5.927, 15.197], [5.823, 3.24, 15.36], [7.061, 8.897, 14.049], [0.203, 0.225, 14.991]]}, "structure_after_r2SCAN": {"cell_angstrom": [10.5, 10.5, 29.0], "elements": "O O O O O Si Si O Si Si Si Si O O O O O O Si O O O Si O Si Si O Si Si O O O O O O Si O O O O Si O O O O Si Si Si O O O Si Si Si O O O O O O O Si O O O Si O O Si Si O O Hf Hf O Hf Hf O Hf O O O O O Hf O O O O Hf O O Hf Hf Hf Hf Hf O Hf O O Hf Hf O O O O O O O O Hf O O Hf O Hf O O O O O Hf O O Hf O O O O O Hf O O O O Hf O Hf O O O Hf O Mg La La O La O O O O O La La O O O Mg O O La", "tags": "1110001010101101001111000100110001011100111010110101001111011100011100002121211222111211111221211111222121112222222222212111111221222111211212221111111111111111111", "positions_angstrom": [[7.4, 0.72, 9.64], [0.995, 7.983, 9.324], [9.544, 9.009, 12.955], [3.056, 2.138, 5.205], [9.836, 2.84, 7.498], [6.588, 8.017, 8.455], [8.302, 7.976, 13.404], [6.633, 6.939, 7.25], [2.595, 8.194, 9.129], [5.746, 5.693, 6.762], [6.099, 3.796, 11.144], [9.728, 3.36, 5.944], [9.378, 9.605, 10.294], [4.446, 0.663, 13.461], [7.892, 8.933, 8.3], [2.716, 0.902, 11.196], [4.562, 0.267, 6.372], [6.863, 2.815, 7.438], [7.712, 6.441, 10.665], [0.718, 4.922, 13.51], [6.892, 2.478, 11.714], [6.582, 7.349, 9.918], [1.737, 2.535, 6.039], [1.404, 1.349, 7.115], [3.181, 6.99, 6.618], [0.176, 6.608, 9.708], [0.522, 5.616, 8.447], [4.098, 9.515, 7.239], [9.383, 10.132, 11.803], [3.436, 9.21, 12.496], [2.936, 9.624, 8.391], [5.341, 8.984, 8.128], [10.031, 4.957, 6.069], [0.222, 0.545, 12.018], [1.696, 6.51, 6.217], [1.216, 1.543, 11.13], [3.403, 7.901, 10.46], [2.818, 6.489, 12.63], [3.284, 7.019, 8.253], [5.412, 4.876, 8.124], [3.942, 0.232, 12.01], [0.616, 1.658, 9.628], [7.237, 4.898, 10.701], [1.871, 3.975, 6.807], [5.084, 4.355, 12.199], [6.883, 3.196, 5.843], [1.201, 6.342, 12.801], [1.261, 3.34, 13.552], [3.531, 8.483, 6.116], [1.245, 2.926, 11.944], [0.426, 2.668, 5.083], [3.793, 7.655, 11.977], [5.512, 3.273, 8.238], [0.095, 1.511, 8.07], [9.065, 6.611, 9.762], [8.072, 6.994, 12.137], [0.621, 6.325, 11.274], [0.861, 7.331, 14.039], [6.562, 4.777, 5.714], [5.349, 0.236, 11.154], [7.961, 0.315, 12.115], [8.5, 10.183, 9.048], [9.449, 0.382, 7.973], [4.343, 6.039, 6.038], [8.344, 2.953, 5.235], [6.819, 0.975, 11.144], [5.451, 3.034, 9.816], [5.217, 7.353, 12.536], [0.892, 5.282, 6.909], [4.426, 1.811, 5.996], [4.299, 2.592, 7.419], [5.72, 2.302, 5.148], [7.53, 1.607, 23.168], [0.528, 2.58, 19.501], [2.277, 0.464, 23.588], [0.527, 7.838, 19.334], [4.029, 1.614, 23.168], [7.518, 1.256, 17.912], [9.271, 0.068, 18.151], [2.274, 5.717, 23.596], [0.526, 2.867, 21.589], [9.277, 8.157, 23.537], [5.811, 4.032, 19.936], [4.484, 7.958, 15.076], [4.021, 2.7, 19.484], [5.781, 0.463, 23.591], [3.992, 1.283, 17.894], [4.048, 4.111, 17.957], [5.738, -0.033, 16.175], [7.506, 2.581, 19.526], [9.305, 9.218, 19.834], [0.524, 5.392, 21.781], [4.024, 6.867, 23.166], [2.239, 0.088, 18.197], [9.277, 9.525, 22.059], [5.909, 5.14, 18.036], [7.613, 7.816, 19.478], [3.948, 9.132, 17.893], [9.314, 5.18, 18.116], [9.362, 6.714, 19.685], [9.274, 5.715, 23.599], [0.526, 1.61, 23.169], [5.778, 9.528, 22.063], [5.77, 9.259, 19.912], [5.776, 5.719, 23.595], [7.655, 6.449, 17.919], [9.149, 0.343, 16.093], [2.28, 4.044, 19.915], [7.529, 0.142, 21.771], [5.776, 2.906, 23.543], [9.277, 2.902, 23.551], [2.276, 9.531, 22.059], [2.273, 8.158, 23.532], [0.526, 8.118, 21.579], [7.527, 6.864, 23.168], [0.526, 0.145, 21.773], [9.276, 4.274, 22.076], [7.536, 2.865, 21.59], [5.773, 8.16, 23.538], [7.511, 9.165, 17.981], [4.027, 8.119, 21.58], [2.485, 6.8, 19.053], [2.155, 5.105, 17.955], [2.232, 9.259, 19.904], [9.261, 1.455, 19.698], [5.779, 0.072, 18.15], [5.676, 5.85, 16.242], [7.531, 8.114, 21.581], [4.026, 5.392, 21.783], [0.571, 9.153, 17.82], [4.03, 0.145, 21.775], [5.776, 4.28, 22.073], [2.278, 2.905, 23.543], [9.214, 4.664, 16.138], [9.26, 3.995, 19.882], [5.738, 1.518, 19.68], [0.525, 6.866, 23.165], [0.564, 3.873, 17.958], [4.042, 8.027, 19.537], [9.275, 0.459, 23.589], [5.577, 6.772, 19.219], [7.528, 5.391, 21.782], [2.274, 4.278, 22.072], [4.028, 2.867, 21.586], [5.191, 9.144, 13.713], [4.538, 5.175, 14.27], [2.54, 7.971, 15.951], [2.739, 3.306, 14.183], [4.189, 1.69, 15.489], [0.168, 2.442, 14.34], [0.524, 1.187, 17.947], [2.266, 0.003, 16.044], [8.679, 7.149, 14.727], [2.301, 1.506, 19.709], [6.719, 7.95, 16.049], [8.004, 2.696, 15.765], [2.642, 5.682, 16.129], [0.414, 6.446, 17.666], [7.499, 3.847, 17.914], [10.181, 5.964, 15.105], [5.902, 3.205, 15.226], [7.072, 8.884, 13.864], [0.344, 0.2, 14.797]]}, "run_times": ["melt and quench of 2 cells with the learned potential PET-MAD, 64 runs (163 atoms): 2,056 to 5,463 s each on 4 vCPUs (AMD EPYC, Intel Xeon).", "r²SCAN relaxation, 126 runs (163 atoms): 130 to 1,142 s each on 16 vCPUs (AMD EPYC, Intel Xeon).", "HSE06 single point, 4 runs (163 atoms): 418 to 1,018 s each on 16 vCPUs (AMD EPYC, Intel Xeon)."]}